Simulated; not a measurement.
{"material": "AuSn on 6H-SiC(000-1)", "family": "contacts to silicon carbide", "design": {"semiconductor": "6H-SiC", "face": "(000-1)", "contact": "AuSn"}, "name": "AuSn on 6H-SiC(000-1)", "semiconductor": "6H-SiC", "semiconductor_face": "(000-1)", "contact": "AuSn", "contact_structure": "relaxed from COD 1510301", "contact_space_group": "P6_3/mmc", "spin": "none, so any magnetic order is left out", "terminating_element": null, "segregated_element": null, "method": "Periodic cells of alternating semiconductor and contact, each with two interfaces and its own orientation of the contact, which takes the strain. The learned potential PET-MAD chose each cell's endings and arrangement. Our DFT code then relaxed all but the semiconductor's middle in r²SCAN (PAW, 480 eV). A barrier joins r²SCAN's Fermi level to the bulk's HSE06 band edges through the electrostatic potential in that middle, with spin–orbit coupling in the valence edge. It is the named face's, and the interface energy is the mean of that face's and the opposite one's. The interface energy is against the bulk semiconductor and the strained contact, whose strain energy is the learned potential's, at the chemical potentials given, which are in the middle of any range that is left free, and against the pure element for any added atoms. That with no reservoir has each cell at the potentials that favour it least, of those that the two crystals allow. A relaxation has settled once its forces are under 0.12 eV/Å and the next step promises under 0.03 eV, or once they are under 0.35 eV/Å and two steps have gained under 0.03 eV.", "check_against_measurements": {"summary": "This method failed its comparison with measurements on such contacts. Against 8 published barriers of cleanly laid or reacted contacts on bare 6H-SiC, it was 0.39 eV off (root mean square), and 0.18 eV too high on average. Seven more, on oxygen-covered 3C-SiC, were 0.71 eV too low. Over all 15, the difference between two contacts was 0.51 eV off, which is worse than the 0.41 eV of predicting none, and had the right sign in only 12 of 23 pairs that differ by 0.2 eV or more. Most compounds, and interface energies, are unchecked. The calculated gaps are 0.11 to 0.14 eV under the measured ones in Hara's thesis (Kyoto University). So these values are this method's, and aren't known to be a real contact's.", "properties": {}}, "notes": ["on this polar face the barrier is rough, as the potential's slope in the semiconductor's middle is followed in a straight line to the face", "every interface is clean and at 0 K; the search lets the outer 3 to 4 Å of each crystal mix, which for a reactive metal can take up most or all of the contact, as that may be only 11 Å thick", "the search is short and can miss the lowest arrangement, and the barriers have no image lowering or band bending", "the k-mesh is shifted to leave out the zone's centre, so states at a band's very edge aren't sampled; a negative barrier means that the Fermi level lies in the band, and its size is rough", "VASP supplied the band edges' small steps from the k-mesh to the true extrema, and the spin–orbit shift", "the search could add or remove outer atoms, so the element that meets the contact needn't be the one that usually ends this face"], "electron_barrier_eV": 1.63, "hole_barrier_eV": 1.28, "hse06_band_gap_eV": 2.91, "interface_energy_J_per_m2": 1.56, "interface_energy_with_no_reservoir_J_per_m2": 1.82, "values_are": "means over the cells", "cells_without_a_result": 0, "barrier_standard_error_eV": 0.29, "barrier_standard_error_is": "from these cells' scatter", "chemical_potentials_against_the_elements_eV": {"Si": -0.36, "C": -0.36, "Au": -0.19, "Sn": -0.19}, "cells": [{"contact_face": "(0001)", "contact_strains_percent": [-6.5, -6.5], "area_angstrom2": 57.4, "formula": "C56Au19Si60Sn21", "electron_barrier_eV": 1.66, "hole_barrier_eV": 1.25, "interface_energy_J_per_m2": 1.45, "rough_electron_barrier_at_the_opposite_face_eV": 1.19, "k_mesh": [4, 4, 1], "largest_force_eV_per_angstrom": 0.102, "relaxation_settled": true, "thickest_mixed_layer_angstrom": 0.0, "contact_atoms": 40, "contact_atoms_over_3.6_angstrom_from_the_semiconductors": 26, "structure_from_the_learned_potential": {"lattice_angstrom": [[6.153, 5.329, 0.0], [-7.692, 2.664, 0.0], [0.498, -0.537, 37.601]], "species": ["Sn", "Sn", "Sn", "Sn", "Sn", "Sn", "Sn", "Au", "Au", "Au", "Au", "Si", "Si", "Si", "Si", "Si", "Si", "Si", "C", "C", "C", "C", "C", "C", "C", "Si", "Si", "Si", "Si", "Si", "Si", "Si", "C", "C", "C", "C", "C", "C", "C", "Si", "Si", "Si", "Si", "Si", "Si", "Si", "C", "C", "C", "C", "C", "C", "C", "Si", "Si", "Si", "Si", "Si", "Si", "Si", "C", "C", "C", "C", "C", "C", "C", "Si", "Si", "Si", "Si", "Si", "Si", "Si", "C", "C", "C", "C", "C", "C", "C", "Si", "Si", "Si", "Si", "Si", "Si", "Si", "C", "C", "C", "C", "C", "C", "C", "Si", "Si", "Si", "Si", "Si", "Si", "Si", "C", "C", "C", "C", "C", "C", "C", "Si", "Si", "Si", "Si", "Si", "Si", "Si", "C", "C", "C", "C", "C", "C", "C", "Si", "Si", "Si", "Si", "Sn", "Sn", "Au", "Au", "Au", "Sn", "Sn", "Sn", "Sn", "Au", "Au", "Au", "Au", "Sn", "Sn", "Sn", "Sn", "Au", "Au", "Au", "Au", "Sn", "Sn", "Sn", "Sn", "Au", "Au", "Au", "Au"], "cartesian_positions_angstrom": [[1.462, 4.677, -15.614], [-5.401, 3.234, -15.465], [-2.608, 6.008, -15.403], [-1.524, 1.961, -15.407], [-0.22, 6.894, -12.996], [0.262, 2.178, -12.964], [-3.091, 1.629, -12.94], [1.556, 4.591, -12.914], [-4.674, 4.15, -12.9], [4.591, 4.37, -12.864], [-1.715, 4.408, -12.84], [1.54, 4.453, -10.448], [-4.615, 4.429, -10.45], [4.613, 4.448, -10.434], [-1.543, 4.436, -10.405], [0.003, 1.786, -10.358], [-0.006, 7.106, -10.36], [-3.064, 1.78, -10.328], [3.072, 3.549, -9.798], [-1.55, 6.214, -9.766], [0.002, 3.572, -9.766], [-6.149, 3.554, -9.76], [-1.526, 0.884, -9.751], [-3.079, 3.559, -9.76], [1.539, 6.218, -9.754], [3.075, 3.552, -7.896], [0.001, 3.56, -7.873], [-1.543, 6.217, -7.872], [-6.15, 3.555, -7.868], [-3.077, 3.558, -7.868], [-1.533, 0.886, -7.861], [1.538, 6.216, -7.863], [1.539, 2.669, -7.256], [3.078, 5.325, -7.256], [-1.537, 2.667, -7.252], [-3.082, 5.333, -7.253], [-1.534, 7.992, -7.248], [-0.003, 5.333, -7.247], [-4.613, 2.665, -7.248], [-4.613, 2.665, -5.35], [-3.078, 5.331, -5.353], [-1.537, 2.666, -5.352], [-0.0, 5.33, -5.35], [0.003, 0.0, -5.35], [1.54, 2.667, -5.354], [3.078, 5.327, -5.354], [-6.152, 3.554, -4.722], [3.077, 3.553, -4.721], [-3.075, 3.554, -4.722], [-1.538, 6.217, -4.721], [-1.538, 0.888, -4.723], [0.001, 3.553, -4.722], [1.54, 6.217, -4.722], [-6.153, 3.553, -2.831], [3.077, 3.553, -2.831], [-3.077, 3.553, -2.831], [-1.538, 6.217, -2.831], [-1.538, 0.888, -2.831], [0.0, 3.553, -2.831], [1.538, 6.217, -2.831], [0.0, 1.776, -2.204], [1.538, 4.441, -2.204], [-4.615, 4.441, -2.204], [4.615, 4.441, -2.204], [-3.077, 1.776, -2.204], [-1.538, 4.441, -2.204], [0.0, 7.105, -2.204], [0.0, 1.776, -0.317], [1.538, 4.441, -0.317], [-4.615, 4.441, -0.317], [4.615, 4.441, -0.317], [-3.077, 1.776, -0.317], [-1.538, 4.441, -0.317], [0.0, 7.105, -0.317], [-4.615, 2.664, 0.307], [-3.077, 5.329, 0.307], [-1.538, 2.664, 0.307], [0.0, 5.329, 0.307], [0.0, 0.0, 0.307], [1.538, 2.664, 0.307], [3.077, 5.329, 0.307], [-4.615, 2.664, 2.2], [-3.077, 5.329, 2.2], [-1.538, 2.664, 2.2], [0.0, 5.329, 2.2], [0.0, 0.0, 2.2], [1.538, 2.664, 2.2], [3.077, 5.329, 2.2], [0.0, 1.776, 2.831], [1.538, 4.441, 2.831], [-4.615, 4.441, 2.831], [4.615, 4.441, 2.831], [-3.077, 1.776, 2.831], [-1.538, 4.441, 2.831], [0.0, 7.105, 2.831], [-0.0, 1.77, 4.723], [1.546, 4.438, 4.722], [-4.621, 4.441, 4.729], [4.607, 4.441, 4.726], [-3.072, 1.774, 4.725], [-1.542, 4.435, 4.709], [0.005, 7.109, 4.717], [-6.159, 3.55, 5.359], [3.081, 3.548, 5.372], [-3.079, 3.55, 5.349], [-1.539, 6.214, 5.317], [-1.536, 0.886, 5.379], [-0.002, 3.553, 5.319], [1.542, 6.218, 5.343], [-1.532, 6.205, 7.184], [0.027, 3.544, 7.199], [1.55, 6.23, 7.236], [-3.091, 3.544, 7.244], [-6.159, 3.564, 7.274], [-1.541, 0.873, 7.298], [3.061, 3.541, 7.295], [0.007, 5.328, 7.807], [1.52, 2.666, 7.845], [-4.625, 2.67, 7.851], [-1.528, 2.684, 7.842], [-3.05, 5.316, 7.867], [3.067, 5.324, 7.867], [-1.535, 7.949, 7.877], [-1.377, 3.098, 9.664], [-0.075, 5.263, 9.703], [-2.601, 5.286, 9.711], [-1.444, 7.553, 9.738], [2.781, 5.289, 10.086], [-4.907, 2.623, 10.09], [1.166, 2.909, 10.089], [-1.126, 1.192, 11.132], [-4.13, 4.954, 11.527], [-2.534, 3.028, 12.906], [1.028, 2.055, 12.853], [0.304, 5.892, 12.819], [4.295, 4.607, 13.05], [2.573, 6.27, 14.393], [-1.035, 7.733, 14.366], [-0.37, 3.771, 14.454], [-4.266, 4.954, 14.436], [-1.165, 1.454, 15.972], [-4.957, 2.767, 16.043], [1.925, 4.105, 16.061], [-1.93, 5.508, 15.961], [2.732, 6.32, 17.565], [-1.127, 7.688, 17.526], [-0.41, 3.687, 17.534], [-4.232, 5.002, 17.573], [4.307, 4.546, 19.087], [0.397, 5.873, 19.082], [1.076, 1.919, 19.107], [-2.666, 3.238, 19.071], [2.788, 6.337, 20.628], [-1.084, 7.608, 20.725], [-0.462, 3.745, 20.798], [-4.291, 4.962, 20.608]]}, "structure_relaxed_in_r2scan": {"lattice_angstrom": [[6.153, 5.329, 0.0], [-7.692, 2.664, 0.0], [0.536, -0.478, 37.618]], "species": ["Sn", "Sn", "Sn", "Sn", "Sn", "Sn", "Sn", "Au", "Au", "Au", "Au", "Si", "Si", "Si", "Si", "Si", "Si", "Si", "C", "C", "C", "C", "C", "C", "C", "Si", "Si", "Si", "Si", "Si", "Si", "Si", "C", "C", "C", "C", "C", "C", "C", "Si", "Si", "Si", "Si", "Si", "Si", "Si", "C", "C", "C", "C", "C", "C", "C", "Si", "Si", "Si", "Si", "Si", "Si", "Si", "C", "C", "C", "C", "C", "C", "C", "Si", "Si", "Si", "Si", "Si", "Si", "Si", "C", "C", "C", "C", "C", "C", "C", "Si", "Si", "Si", "Si", "Si", "Si", "Si", "C", "C", "C", "C", "C", "C", "C", "Si", "Si", "Si", "Si", "Si", "Si", "Si", "C", "C", "C", "C", "C", "C", "C", "Si", "Si", "Si", "Si", "Si", "Si", "Si", "C", "C", "C", "C", "C", "C", "C", "Si", "Si", "Si", "Si", "Sn", "Sn", "Au", "Au", "Au", "Sn", "Sn", "Sn", "Sn", "Au", "Au", "Au", "Au", "Sn", "Sn", "Sn", "Sn", "Au", "Au", "Au", "Au", "Sn", "Sn", "Sn", "Sn", "Au", "Au", "Au", "Au"], "cartesian_positions_angstrom": [[1.487, 4.651, -15.573], [-5.469, 3.157, -15.438], [-2.619, 6.002, -15.414], [-1.513, 1.884, -15.389], [-0.164, 6.858, -12.984], [0.268, 2.19, -12.975], [-3.158, 1.728, -12.962], [1.627, 4.577, -12.866], [-4.676, 4.212, -12.852], [4.614, 4.386, -12.856], [-1.775, 4.424, -12.796], [1.546, 4.452, -10.429], [-4.615, 4.435, -10.425], [4.617, 4.443, -10.433], [-1.545, 4.433, -10.377], [-0.002, 1.788, -10.374], [-0.003, 7.107, -10.362], [-3.069, 1.781, -10.348], [3.08, 3.55, -9.79], [-1.544, 6.214, -9.763], [0.003, 3.57, -9.768], [-6.152, 3.559, -9.764], [-1.531, 0.886, -9.766], [-3.079, 3.558, -9.752], [1.54, 6.22, -9.751], [3.079, 3.552, -7.889], [0.001, 3.562, -7.873], [-1.542, 6.216, -7.868], [-6.15, 3.557, -7.87], [-3.077, 3.558, -7.862], [-1.534, 0.887, -7.87], [1.539, 6.218, -7.865], [1.539, 2.669, -7.254], [3.079, 5.328, -7.252], [-1.536, 2.666, -7.249], [-3.079, 5.332, -7.244], [-1.536, 7.994, -7.248], [-0.001, 5.333, -7.243], [-4.614, 2.667, -7.244], [-4.614, 2.666, -5.35], [-3.078, 5.331, -5.35], [-1.537, 2.665, -5.352], [-0.0, 5.33, -5.35], [0.001, -0.0, -5.352], [1.539, 2.667, -5.355], [3.078, 5.328, -5.354], [-6.153, 3.554, -4.722], [3.076, 3.554, -4.721], [-3.076, 3.553, -4.721], [-1.538, 6.218, -4.72], [-1.538, 0.889, -4.723], [0.001, 3.554, -4.722], [1.54, 6.217, -4.722], [-6.153, 3.553, -2.831], [3.077, 3.553, -2.831], [-3.077, 3.553, -2.831], [-1.538, 6.217, -2.831], [-1.538, 0.888, -2.831], [0.0, 3.553, -2.831], [1.538, 6.217, -2.831], [0.0, 1.776, -2.204], [1.538, 4.441, -2.204], [-4.615, 4.441, -2.204], [4.615, 4.441, -2.204], [-3.077, 1.776, -2.204], [-1.538, 4.441, -2.204], [0.0, 7.105, -2.204], [0.0, 1.776, -0.317], [1.538, 4.441, -0.317], [-4.615, 4.441, -0.317], [4.615, 4.441, -0.317], [-3.077, 1.776, -0.317], [-1.538, 4.441, -0.317], [0.0, 7.105, -0.317], [-4.615, 2.664, 0.307], [-3.077, 5.329, 0.307], [-1.538, 2.664, 0.307], [0.0, 5.329, 0.307], [0.0, 0.0, 0.307], [1.538, 2.664, 0.307], [3.077, 5.329, 0.307], [-4.615, 2.664, 2.2], [-3.077, 5.329, 2.2], [-1.538, 2.664, 2.2], [0.0, 5.329, 2.2], [0.0, 0.0, 2.2], [1.538, 2.664, 2.2], [3.077, 5.329, 2.2], [0.0, 1.776, 2.831], [1.538, 4.441, 2.831], [-4.615, 4.441, 2.831], [4.615, 4.441, 2.831], [-3.077, 1.776, 2.831], [-1.538, 4.441, 2.831], [0.0, 7.105, 2.831], [-0.001, 1.77, 4.721], [1.547, 4.439, 4.719], [-4.621, 4.44, 4.729], [4.608, 4.444, 4.724], [-3.072, 1.775, 4.726], [-1.542, 4.434, 4.708], [0.004, 7.108, 4.715], [-6.161, 3.549, 5.355], [3.081, 3.549, 5.368], [-3.08, 3.552, 5.347], [-1.54, 6.213, 5.31], [-1.536, 0.889, 5.376], [0.001, 3.552, 5.311], [1.542, 6.218, 5.338], [-1.535, 6.203, 7.17], [0.025, 3.546, 7.182], [1.547, 6.224, 7.228], [-3.091, 3.542, 7.241], [-6.159, 3.556, 7.266], [-1.54, 0.876, 7.294], [3.068, 3.545, 7.288], [0.0, 5.324, 7.786], [1.523, 2.664, 7.834], [-4.625, 2.664, 7.851], [-1.522, 2.689, 7.834], [-3.052, 5.314, 7.864], [3.067, 5.326, 7.864], [-1.538, 7.943, 7.871], [-1.364, 3.101, 9.651], [-0.052, 5.283, 9.674], [-2.619, 5.279, 9.707], [-1.486, 7.56, 9.731], [2.779, 5.274, 10.08], [-4.945, 2.63, 10.085], [1.198, 2.854, 10.053], [-1.144, 1.22, 11.139], [-4.123, 4.959, 11.533], [-2.519, 3.026, 12.937], [1.01, 2.039, 12.871], [0.325, 5.886, 12.885], [4.341, 4.648, 13.05], [2.586, 6.283, 14.44], [-1.035, 7.725, 14.428], [-0.357, 3.749, 14.505], [-4.266, 4.976, 14.4], [-1.166, 1.448, 16.003], [-4.948, 2.8, 16.067], [1.95, 4.097, 16.099], [-1.931, 5.488, 15.964], [2.735, 6.341, 17.59], [-1.155, 7.678, 17.545], [-0.432, 3.682, 17.545], [-4.225, 5.016, 17.619], [4.267, 4.549, 19.114], [0.383, 5.857, 19.074], [1.068, 1.931, 19.097], [-2.669, 3.24, 19.087], [2.776, 6.354, 20.634], [-1.086, 7.619, 20.68], [-0.43, 3.752, 20.837], [-4.28, 4.95, 20.654]]}}, {"contact_face": "(10-10)", "contact_strains_percent": [6.0, -5.0], "area_angstrom2": 49.2, "formula": "C48Au14Si54Sn12", "electron_barrier_eV": 1.02, "hole_barrier_eV": 1.89, "interface_energy_J_per_m2": 1.65, "rough_electron_barrier_at_the_opposite_face_eV": 1.17, "k_mesh": [6, 4, 1], "largest_force_eV_per_angstrom": 0.132, "relaxation_settled": true, "thickest_mixed_layer_angstrom": 0.0, "contact_atoms": 26, "contact_atoms_over_3.6_angstrom_from_the_semiconductors": 16, "structure_from_the_learned_potential": {"lattice_angstrom": [[4.615, 2.664, 0.0], [-4.615, 7.993, 0.0], [-0.633, -3.898, 34.831]], "species": ["Sn", "Sn", "Sn", "Sn", "Au", "Au", "Au", "Au", "Si", "Si", "Si", "Si", "Si", "Si", "C", "C", "C", "C", "C", "C", "Si", "Si", "Si", "Si", "Si", "Si", "C", "C", "C", "C", "C", "C", "Si", "Si", "Si", "Si", "Si", "Si", "C", "C", "C", "C", "C", "C", "Si", "Si", "Si", "Si", "Si", "Si", "C", "C", "C", "C", "C", "C", "Si", "Si", "Si", "Si", "Si", "Si", "C", "C", "C", "C", "C", "C", "Si", "Si", "Si", "Si", "Si", "Si", "C", "C", "C", "C", "C", "C", "Si", "Si", "Si", "Si", "Si", "Si", "C", "C", "C", "C", "C", "C", "Si", "Si", "Si", "Si", "Si", "Si", "C", "C", "C", "C", "C", "C", "Si", "Si", "Si", "Si", "Si", "Si", "Au", "Au", "Sn", "Sn", "Sn", "Sn", "Au", "Au", "Au", "Au", "Sn", "Sn", "Sn", "Sn", "Au", "Au", "Au", "Au"], "cartesian_positions_angstrom": [[1.533, 7.139, -15.272], [3.855, 3.089, -15.27], [-2.575, 7.396, -13.039], [1.284, 4.298, -13.033], [0.187, 7.099, -12.834], [-1.461, 9.947, -12.83], [-0.055, 1.795, -12.828], [-1.555, 4.394, -12.831], [0.002, 7.104, -10.418], [-1.54, 9.774, -10.416], [0.001, 1.783, -10.407], [-1.534, 4.44, -10.409], [-3.07, 7.113, -10.391], [1.528, 4.437, -10.35], [1.537, 6.219, -9.762], [3.076, 3.555, -9.761], [0.006, 8.886, -9.782], [-1.535, 6.218, -9.768], [1.539, 0.895, -9.766], [-0.008, 3.551, -9.741], [1.538, 6.22, -7.869], [0.003, 8.885, -7.879], [3.076, 3.553, -7.868], [-1.536, 6.219, -7.874], [1.539, 0.891, -7.873], [-0.003, 3.553, -7.858], [0.002, 10.658, -7.253], [1.539, 7.998, -7.253], [-1.535, 7.996, -7.257], [3.073, 5.328, -7.244], [0.0, 5.332, -7.248], [1.538, 2.665, -7.247], [-3.076, 5.331, -5.352], [-1.536, 7.995, -5.355], [-1.539, 2.664, -5.348], [0.001, 5.331, -5.35], [0.002, 0.001, -5.352], [1.54, 2.665, -5.35], [0.001, 8.882, -4.722], [1.54, 0.888, -4.722], [1.538, 6.219, -4.72], [-1.538, 6.219, -4.722], [3.078, 3.552, -4.72], [0.0, 3.553, -4.721], [0.0, 8.882, -2.831], [1.538, 0.888, -2.831], [1.538, 6.217, -2.831], [-1.538, 6.217, -2.831], [3.077, 3.553, -2.831], [0.0, 3.553, -2.831], [-1.538, 9.77, -2.204], [0.0, 1.776, -2.204], [0.0, 7.105, -2.204], [-3.077, 7.105, -2.204], [1.538, 4.441, -2.204], [-1.538, 4.441, -2.204], [-1.538, 9.77, -0.317], [0.0, 1.776, -0.317], [0.0, 7.105, -0.317], [-3.077, 7.105, -0.317], [1.538, 4.441, -0.317], [-1.538, 4.441, -0.317], [-3.077, 5.329, 0.307], [-1.538, 7.993, 0.307], [-1.538, 2.664, 0.307], [0.0, 5.329, 0.307], [0.0, 0.0, 0.307], [1.538, 2.664, 0.307], [-3.077, 5.329, 2.2], [-1.538, 7.993, 2.2], [-1.538, 2.664, 2.2], [0.0, 5.329, 2.2], [0.0, 0.0, 2.2], [1.538, 2.664, 2.2], [-1.538, 9.77, 2.831], [0.0, 1.776, 2.831], [0.0, 7.105, 2.831], [-3.077, 7.105, 2.831], [1.538, 4.441, 2.831], [-1.538, 4.441, 2.831], [-1.539, 9.778, 4.723], [-0.011, 1.772, 4.726], [0.008, 7.102, 4.708], [-3.081, 7.106, 4.702], [1.544, 4.436, 4.729], [-1.535, 4.434, 4.71], [-0.0, 8.875, 5.336], [1.537, 0.889, 5.33], [1.547, 6.216, 5.359], [-1.541, 6.217, 5.306], [3.07, 3.552, 5.411], [0.002, 3.548, 5.352], [-1.54, 6.218, 7.166], [1.534, 0.882, 7.203], [0.003, 8.868, 7.215], [0.003, 3.555, 7.238], [1.549, 6.22, 7.258], [3.068, 3.549, 7.347], [-0.009, 5.354, 7.808], [-1.539, 7.984, 7.82], [-4.596, 7.958, 7.841], [-3.068, 5.335, 7.843], [-1.527, 2.693, 7.938], [1.508, 2.632, 7.93], [-0.378, 5.393, 9.654], [-4.219, 7.897, 9.688], [-1.706, 7.744, 9.691], [-2.912, 5.556, 9.72], [-1.203, 3.098, 9.807], [1.119, 2.196, 9.788], [3.246, 1.862, 11.135], [1.374, 6.169, 11.162], [1.44, 3.623, 12.265], [-0.804, 7.416, 12.421], [-0.166, -0.103, 13.607], [-2.363, 3.985, 13.751], [-0.008, 2.634, 14.328], [-2.37, 6.656, 14.496], [2.347, 3.954, 15.15], [-0.064, 8.058, 15.226], [2.098, 1.258, 15.818], [-0.055, 5.282, 15.799], [-1.388, 1.812, 17.696], [-3.751, 5.93, 17.728], [-1.243, 4.623, 18.157], [1.117, 0.685, 18.29], [1.091, 5.994, 18.999], [3.508, 2.047, 19.47]]}, "structure_relaxed_in_r2scan": {"lattice_angstrom": [[4.615, 2.664, 0.0], [-4.615, 7.993, 0.0], [-0.967, -4.11, 34.9]], "species": ["Sn", "Sn", "Sn", "Sn", "Au", "Au", "Au", "Au", "Si", "Si", "Si", "Si", "Si", "Si", "C", "C", "C", "C", "C", "C", "Si", "Si", "Si", "Si", "Si", "Si", "C", "C", "C", "C", "C", "C", "Si", "Si", "Si", "Si", "Si", "Si", "C", "C", "C", "C", "C", "C", "Si", "Si", "Si", "Si", "Si", "Si", "C", "C", "C", "C", "C", "C", "Si", "Si", "Si", "Si", "Si", "Si", "C", "C", "C", "C", "C", "C", "Si", "Si", "Si", "Si", "Si", "Si", "C", "C", "C", "C", "C", "C", "Si", "Si", "Si", "Si", "Si", "Si", "C", "C", "C", "C", "C", "C", "Si", "Si", "Si", "Si", "Si", "Si", "C", "C", "C", "C", "C", "C", "Si", "Si", "Si", "Si", "Si", "Si", "Au", "Au", "Sn", "Sn", "Sn", "Sn", "Au", "Au", "Au", "Au", "Sn", "Sn", "Sn", "Sn", "Au", "Au", "Au", "Au"], "cartesian_positions_angstrom": [[1.686, 7.252, -15.26], [4.044, 3.161, -15.259], [-2.581, 7.392, -12.938], [1.216, 4.258, -12.985], [0.208, 7.112, -12.834], [-1.428, 9.948, -12.834], [-0.046, 1.761, -12.793], [-1.578, 4.409, -12.794], [-0.009, 7.101, -10.419], [-1.547, 9.765, -10.42], [0.002, 1.782, -10.397], [-1.533, 4.44, -10.398], [-3.062, 7.114, -10.366], [1.522, 4.432, -10.343], [1.534, 6.218, -9.767], [3.075, 3.549, -9.766], [-0.001, 8.881, -9.792], [-1.532, 6.21, -9.751], [1.536, 0.897, -9.75], [-0.012, 3.546, -9.722], [1.534, 6.216, -7.868], [-0.001, 8.879, -7.883], [3.074, 3.552, -7.868], [-1.534, 6.215, -7.866], [1.535, 0.893, -7.866], [-0.005, 3.548, -7.849], [-0.002, 10.655, -7.249], [1.538, 7.994, -7.249], [-1.54, 7.995, -7.25], [3.07, 5.327, -7.236], [-0.001, 5.327, -7.236], [1.539, 2.665, -7.236], [-3.078, 5.329, -5.353], [-1.537, 7.996, -5.354], [-1.541, 2.664, -5.345], [-0.001, 5.329, -5.347], [-0.002, -0.003, -5.353], [1.54, 2.663, -5.347], [0.0, 8.88, -4.719], [1.536, 0.885, -4.72], [1.536, 6.217, -4.717], [-1.541, 6.219, -4.72], [3.077, 3.553, -4.716], [0.001, 3.552, -4.717], [0.0, 8.882, -2.831], [1.538, 0.888, -2.831], [1.538, 6.217, -2.831], [-1.538, 6.217, -2.831], [3.077, 3.553, -2.831], [0.0, 3.553, -2.831], [-1.538, 9.77, -2.204], [0.0, 1.776, -2.204], [0.0, 7.105, -2.204], [-3.077, 7.105, -2.204], [1.538, 4.441, -2.204], [-1.538, 4.441, -2.204], [-1.538, 9.77, -0.317], [0.0, 1.776, -0.317], [0.0, 7.105, -0.317], [-3.077, 7.105, -0.317], [1.538, 4.441, -0.317], [-1.538, 4.441, -0.317], [-3.077, 5.329, 0.307], [-1.538, 7.993, 0.307], [-1.538, 2.664, 0.307], [0.0, 5.329, 0.307], [0.0, 0.0, 0.307], [1.538, 2.664, 0.307], [-3.077, 5.329, 2.2], [-1.538, 7.993, 2.2], [-1.538, 2.664, 2.2], [0.0, 5.329, 2.2], [0.0, 0.0, 2.2], [1.538, 2.664, 2.2], [-1.538, 9.77, 2.831], [0.0, 1.776, 2.831], [0.0, 7.105, 2.831], [-3.077, 7.105, 2.831], [1.538, 4.441, 2.831], [-1.538, 4.441, 2.831], [-1.535, 9.777, 4.725], [-0.003, 1.774, 4.714], [0.007, 7.108, 4.723], [-3.081, 7.104, 4.717], [1.54, 4.441, 4.721], [-1.537, 4.442, 4.713], [-0.002, 8.877, 5.37], [1.541, 0.89, 5.331], [1.549, 6.22, 5.358], [-1.539, 6.221, 5.332], [3.072, 3.562, 5.37], [-0.0, 3.548, 5.332], [-1.532, 6.22, 7.206], [1.532, 0.887, 7.2], [-0.001, 8.878, 7.286], [0.003, 3.554, 7.204], [1.56, 6.228, 7.264], [3.069, 3.553, 7.28], [0.018, 5.337, 7.81], [-1.558, 7.985, 7.872], [-4.613, 7.998, 7.839], [-3.05, 5.339, 7.898], [-1.516, 2.679, 7.896], [1.52, 2.653, 7.873], [-0.252, 5.155, 9.654], [-4.37, 8.165, 9.692], [-1.981, 7.851, 9.734], [-2.675, 5.465, 9.783], [-1.223, 2.926, 9.779], [1.207, 2.375, 9.734], [3.246, 1.86, 11.133], [1.38, 6.127, 11.161], [1.36, 3.616, 12.378], [-0.814, 7.354, 12.378], [-0.298, -0.171, 13.68], [-2.429, 3.929, 13.815], [-0.074, 2.59, 14.421], [-2.407, 6.634, 14.436], [2.285, 3.91, 15.264], [-0.088, 8.018, 15.258], [1.996, 1.154, 15.86], [-0.181, 5.222, 15.878], [-1.52, 1.692, 17.828], [-3.906, 5.835, 17.822], [-1.346, 4.549, 18.268], [1.061, 0.615, 18.383], [1.01, 5.919, 19.158], [3.412, 1.965, 19.585]]}}, {"contact_face": "(0001)", "contact_strains_percent": [6.0, 6.0], "area_angstrom2": 73.8, "formula": "C81Au21Si81Sn25", "electron_barrier_eV": 2.4, "hole_barrier_eV": 0.51, "interface_energy_J_per_m2": 1.49, "rough_electron_barrier_at_the_opposite_face_eV": 1.09, "k_mesh": [4, 4, 1], "largest_force_eV_per_angstrom": 0.074, "relaxation_settled": true, "thickest_mixed_layer_angstrom": 0.0, "contact_atoms": 46, "contact_atoms_over_3.6_angstrom_from_the_semiconductors": 28, "structure_from_the_learned_potential": {"lattice_angstrom": [[9.23, 0.0, 0.0], [4.615, 7.993, 0.0], [-2.058, -1.33, 37.788]], "species": ["Sn", "Sn", "Sn", "Sn", "Sn", "Sn", "Sn", "Sn", "Sn", "Au", "Au", "Au", "Au", "Si", "Si", "Si", "Si", "Si", "Si", "Si", "Si", "Si", "C", "C", "C", "C", "C", "C", "C", "C", "C", "Si", "Si", "Si", "Si", "Si", "Si", "Si", "Si", "Si", "C", "C", "C", "C", "C", "C", "C", "C", "C", "Si", "Si", "Si", "Si", "Si", "Si", "Si", "Si", "Si", "C", "C", "C", "C", "C", "C", "C", "C", "C", "Si", "Si", "Si", "Si", "Si", "Si", "Si", "Si", "Si", "C", "C", "C", "C", "C", "C", "C", "C", "C", "Si", "Si", "Si", "Si", "Si", "Si", "Si", "Si", "Si", "C", "C", "C", "C", "C", "C", "C", "C", "C", "Si", "Si", "Si", "Si", "Si", "Si", "Si", "Si", "Si", "C", "C", "C", "C", "C", "C", "C", "C", "C", "Si", "Si", "Si", "Si", "Si", "Si", "Si", "Si", "Si", "C", "C", "C", "C", "C", "C", "C", "C", "C", "Si", "Si", "Si", "Si", "Si", "Si", "Si", "Si", "Si", "C", "C", "C", "C", "C", "C", "C", "C", "C", "Si", "Si", "Si", "Si", "Si", "Si", "Si", "Si", "Si", "C", "C", "C", "C", "C", "C", "C", "C", "C", "Sn", "Sn", "Sn", "Sn", "Au", "Au", "Au", "Au", "Au", "Sn", "Sn", "Sn", "Sn", "Au", "Au", "Au", "Au", "Sn", "Sn", "Sn", "Sn", "Au", "Au", "Au", "Au", "Sn", "Sn", "Sn", "Sn", "Au", "Au", "Au", "Au"], "cartesian_positions_angstrom": [[12.134, 6.156, -15.625], [7.726, 6.215, -15.384], [5.6, 1.92, -15.524], [10.045, 2.251, -15.649], [12.425, 7.299, -12.967], [9.39, 6.883, -12.958], [8.992, 2.06, -12.932], [4.928, 4.476, -12.998], [3.124, 1.539, -13.007], [6.114, 7.158, -12.993], [6.093, 1.678, -12.869], [10.93, 4.395, -12.842], [7.723, 4.531, -12.931], [6.155, 1.769, -10.426], [10.778, 4.448, -10.428], [6.142, 7.121, -10.481], [7.693, 4.445, -10.439], [9.227, 1.793, -10.342], [9.228, 7.105, -10.338], [4.62, 4.436, -10.366], [3.085, 1.784, -10.362], [12.311, 7.11, -10.343], [9.234, 3.578, -9.769], [7.689, 0.896, -9.745], [6.168, 3.547, -9.773], [4.627, 6.222, -9.771], [7.67, 6.222, -9.792], [10.776, 6.215, -9.753], [3.079, 3.561, -9.762], [4.623, 0.89, -9.747], [1.536, 0.89, -9.777], [9.232, 3.567, -7.872], [6.163, 3.554, -7.875], [7.683, 6.218, -7.886], [7.692, 0.893, -7.855], [4.624, 6.222, -7.871], [10.771, 6.217, -7.86], [1.54, 0.887, -7.873], [4.619, 0.891, -7.859], [3.08, 3.559, -7.865], [7.7, 2.672, -7.25], [9.226, 5.339, -7.251], [6.156, 5.328, -7.252], [10.77, 2.668, -7.26], [4.622, 2.67, -7.253], [3.085, 5.334, -7.252], [7.692, 7.992, -7.254], [9.234, 0.002, -7.251], [10.771, 7.993, -7.244], [0.001, 0.003, -5.35], [1.537, 2.665, -5.355], [3.082, 5.332, -5.35], [3.078, 0.002, -5.35], [4.618, 2.67, -5.349], [6.154, 5.331, -5.349], [6.157, 0.003, -5.346], [7.694, 2.665, -5.35], [9.233, 5.333, -5.349], [7.694, 0.89, -4.72], [9.23, 3.555, -4.723], [10.773, 6.221, -4.721], [1.539, 0.889, -4.724], [3.076, 3.555, -4.726], [4.617, 6.222, -4.722], [4.618, 0.891, -4.725], [6.158, 3.554, -4.724], [7.693, 6.218, -4.723], [7.692, 0.888, -2.831], [9.23, 3.553, -2.831], [10.768, 6.217, -2.831], [1.538, 0.888, -2.831], [3.077, 3.553, -2.831], [4.615, 6.217, -2.831], [4.615, 0.888, -2.831], [6.153, 3.553, -2.831], [7.692, 6.217, -2.831], [6.153, 1.776, -2.204], [7.692, 4.441, -2.204], [9.23, 7.105, -2.204], [9.23, 1.776, -2.204], [10.768, 4.441, -2.204], [12.307, 7.105, -2.204], [3.077, 1.776, -2.204], [4.615, 4.441, -2.204], [6.153, 7.105, -2.204], [6.153, 1.776, -0.317], [7.692, 4.441, -0.317], [9.23, 7.105, -0.317], [9.23, 1.776, -0.317], [10.768, 4.441, -0.317], [12.307, 7.105, -0.317], [3.077, 1.776, -0.317], [4.615, 4.441, -0.317], [6.153, 7.105, -0.317], [0.0, 0.0, 0.307], [1.538, 2.664, 0.307], [3.077, 5.329, 0.307], [3.077, 0.0, 0.307], [4.615, 2.664, 0.307], [6.153, 5.329, 0.307], [6.153, 0.0, 0.307], [7.692, 2.664, 0.307], [9.23, 5.329, 0.307], [0.0, 0.0, 2.2], [1.538, 2.664, 2.2], [3.077, 5.329, 2.2], [3.077, 0.0, 2.2], [4.615, 2.664, 2.2], [6.153, 5.329, 2.2], [6.153, 0.0, 2.2], [7.692, 2.664, 2.2], [9.23, 5.329, 2.2], [6.153, 1.776, 2.831], [7.692, 4.441, 2.831], [9.23, 7.105, 2.831], [9.23, 1.776, 2.831], [10.768, 4.441, 2.831], [12.307, 7.105, 2.831], [3.077, 1.776, 2.831], [4.615, 4.441, 2.831], [6.153, 7.105, 2.831], [6.153, 1.775, 4.731], [7.691, 4.438, 4.729], [9.23, 7.105, 4.729], [9.23, 1.776, 4.731], [10.767, 4.44, 4.73], [12.306, 7.103, 4.73], [3.077, 1.774, 4.73], [4.614, 4.439, 4.73], [6.151, 7.104, 4.729], [7.692, 0.886, 5.348], [9.229, 3.552, 5.352], [10.767, 6.216, 5.352], [1.539, 0.886, 5.351], [3.075, 3.551, 5.348], [4.614, 6.215, 5.351], [4.615, 0.886, 5.352], [6.152, 3.551, 5.351], [7.691, 6.216, 5.343], [7.69, 6.214, 7.243], [9.226, 3.546, 7.254], [4.619, 0.885, 7.254], [4.612, 6.219, 7.253], [6.147, 3.553, 7.256], [10.765, 6.209, 7.256], [1.544, 0.886, 7.255], [7.691, 0.887, 7.252], [3.075, 3.55, 7.255], [7.682, 2.664, 7.858], [10.77, 7.984, 7.86], [0.004, 0.003, 7.857], [9.221, 5.323, 7.859], [7.699, 7.985, 7.863], [6.153, 5.333, 7.862], [10.767, 2.661, 7.861], [4.612, 2.66, 7.865], [3.077, 5.326, 7.862], [10.764, 7.983, 9.781], [7.688, 2.671, 9.777], [9.213, 5.309, 9.781], [0.011, -0.007, 9.776], [6.149, 5.344, 9.786], [7.714, 7.98, 9.787], [4.609, 2.657, 9.793], [10.768, 2.666, 9.786], [3.083, 5.317, 9.785], [7.695, 0.884, 10.322], [6.144, 3.56, 10.345], [10.761, 6.199, 10.338], [1.556, 0.881, 10.344], [7.692, 6.211, 10.4], [3.075, 3.546, 10.365], [4.605, 6.22, 10.361], [9.226, 3.537, 10.358], [4.629, 0.887, 10.374], [7.697, 0.896, 12.528], [10.646, 5.84, 12.519], [5.897, 3.863, 12.54], [1.93, 0.919, 12.529], [3.032, 3.529, 12.562], [4.596, 6.497, 12.549], [9.003, 3.411, 12.542], [4.868, 0.754, 12.576], [7.684, 6.196, 12.617], [5.182, 7.323, 15.071], [8.146, 3.382, 15.082], [9.948, 7.606, 15.04], [3.037, 3.461, 15.229], [5.601, 2.355, 15.716], [7.652, 6.111, 15.446], [10.167, 1.886, 16.302], [12.054, 6.138, 16.123], [7.709, 0.776, 17.332], [10.144, 4.548, 17.619], [3.249, 0.734, 17.368], [5.367, 4.759, 17.277], [5.407, 2.058, 18.601], [7.766, 6.014, 18.232], [10.037, 2.125, 19.331], [12.558, 5.932, 18.906], [10.243, 7.427, 19.953], [7.638, 3.502, 19.774], [5.63, 7.388, 19.828], [3.211, 3.305, 20.211], [5.63, 2.269, 21.483], [7.838, 6.092, 21.075], [10.42, 2.134, 22.701], [12.548, 6.164, 21.712]]}, "structure_relaxed_in_r2scan": {"lattice_angstrom": [[9.23, 0.0, 0.0], [4.615, 7.993, 0.0], [-2.056, -1.319, 37.774]], "species": ["Sn", "Sn", "Sn", "Sn", "Sn", "Sn", "Sn", "Sn", "Sn", "Au", "Au", "Au", "Au", "Si", "Si", "Si", "Si", "Si", "Si", "Si", "Si", "Si", "C", "C", "C", "C", "C", "C", "C", "C", "C", "Si", "Si", "Si", "Si", "Si", "Si", "Si", "Si", "Si", "C", "C", "C", "C", "C", "C", "C", "C", "C", "Si", "Si", "Si", "Si", "Si", "Si", "Si", "Si", "Si", "C", "C", "C", "C", "C", "C", "C", "C", "C", "Si", "Si", "Si", "Si", "Si", "Si", "Si", "Si", "Si", "C", "C", "C", "C", "C", "C", "C", "C", "C", "Si", "Si", "Si", "Si", "Si", "Si", "Si", "Si", "Si", "C", "C", "C", "C", "C", "C", "C", "C", "C", "Si", "Si", "Si", "Si", "Si", "Si", "Si", "Si", "Si", "C", "C", "C", "C", "C", "C", "C", "C", "C", "Si", "Si", "Si", "Si", "Si", "Si", "Si", "Si", "Si", "C", "C", "C", "C", "C", "C", "C", "C", "C", "Si", "Si", "Si", "Si", "Si", "Si", "Si", "Si", "Si", "C", "C", "C", "C", "C", "C", "C", "C", "C", "Si", "Si", "Si", "Si", "Si", "Si", "Si", "Si", "Si", "C", "C", "C", "C", "C", "C", "C", "C", "C", "Sn", "Sn", "Sn", "Sn", "Au", "Au", "Au", "Au", "Au", "Sn", "Sn", "Sn", "Sn", "Au", "Au", "Au", "Au", "Sn", "Sn", "Sn", "Sn", "Au", "Au", "Au", "Au", "Sn", "Sn", "Sn", "Sn", "Au", "Au", "Au", "Au"], "cartesian_positions_angstrom": [[12.149, 6.159, -15.651], [7.69, 6.221, -15.366], [5.595, 1.9, -15.552], [10.072, 2.294, -15.674], [12.384, 7.248, -12.983], [9.354, 6.919, -12.974], [8.968, 2.043, -12.952], [4.948, 4.405, -12.986], [3.106, 1.559, -12.982], [6.098, 7.158, -12.944], [6.062, 1.674, -12.861], [10.982, 4.385, -12.809], [7.727, 4.553, -12.896], [6.15, 1.764, -10.423], [10.787, 4.446, -10.413], [6.148, 7.122, -10.454], [7.699, 4.444, -10.42], [9.229, 1.795, -10.356], [9.221, 7.1, -10.359], [4.627, 4.431, -10.377], [3.085, 1.785, -10.36], [12.307, 7.11, -10.349], [9.238, 3.577, -9.772], [7.693, 0.892, -9.751], [6.171, 3.543, -9.777], [4.625, 6.221, -9.783], [7.67, 6.217, -9.783], [10.769, 6.215, -9.759], [3.083, 3.559, -9.757], [4.616, 0.885, -9.753], [1.536, 0.891, -9.777], [9.233, 3.565, -7.872], [6.163, 3.548, -7.878], [7.68, 6.218, -7.877], [7.692, 0.892, -7.861], [4.623, 6.22, -7.874], [10.77, 6.217, -7.861], [1.537, 0.887, -7.872], [4.617, 0.888, -7.864], [3.079, 3.556, -7.864], [7.699, 2.668, -7.25], [9.225, 5.336, -7.254], [6.152, 5.324, -7.253], [10.769, 2.667, -7.255], [4.619, 2.666, -7.252], [3.082, 5.333, -7.252], [7.689, 7.993, -7.254], [9.231, 0.0, -7.251], [10.77, 7.994, -7.246], [0.002, 0.0, -5.35], [1.538, 2.666, -5.352], [3.079, 5.331, -5.35], [3.075, -0.0, -5.352], [4.617, 2.665, -5.351], [6.153, 5.328, -5.351], [6.153, 0.001, -5.348], [7.694, 2.667, -5.35], [9.228, 5.332, -5.352], [7.693, 0.889, -4.726], [9.232, 3.555, -4.726], [10.768, 6.218, -4.726], [1.539, 0.89, -4.726], [3.078, 3.554, -4.728], [4.616, 6.218, -4.725], [4.614, 0.888, -4.726], [6.155, 3.553, -4.725], [7.691, 6.218, -4.726], [7.692, 0.888, -2.831], [9.23, 3.553, -2.831], [10.768, 6.217, -2.831], [1.538, 0.888, -2.831], [3.077, 3.553, -2.831], [4.615, 6.217, -2.831], [4.615, 0.888, -2.831], [6.153, 3.553, -2.831], [7.692, 6.217, -2.831], [6.153, 1.776, -2.204], [7.692, 4.441, -2.204], [9.23, 7.105, -2.204], [9.23, 1.776, -2.204], [10.768, 4.441, -2.204], [12.307, 7.105, -2.204], [3.077, 1.776, -2.204], [4.615, 4.441, -2.204], [6.153, 7.105, -2.204], [6.153, 1.776, -0.317], [7.692, 4.441, -0.317], [9.23, 7.105, -0.317], [9.23, 1.776, -0.317], [10.768, 4.441, -0.317], [12.307, 7.105, -0.317], [3.077, 1.776, -0.317], [4.615, 4.441, -0.317], [6.153, 7.105, -0.317], [0.0, 0.0, 0.307], [1.538, 2.664, 0.307], [3.077, 5.329, 0.307], [3.077, 0.0, 0.307], [4.615, 2.664, 0.307], [6.153, 5.329, 0.307], [6.153, 0.0, 0.307], [7.692, 2.664, 0.307], [9.23, 5.329, 0.307], [0.0, 0.0, 2.2], [1.538, 2.664, 2.2], [3.077, 5.329, 2.2], [3.077, 0.0, 2.2], [4.615, 2.664, 2.2], [6.153, 5.329, 2.2], [6.153, 0.0, 2.2], [7.692, 2.664, 2.2], [9.23, 5.329, 2.2], [6.153, 1.776, 2.831], [7.692, 4.441, 2.831], [9.23, 7.105, 2.831], [9.23, 1.776, 2.831], [10.768, 4.441, 2.831], [12.307, 7.105, 2.831], [3.077, 1.776, 2.831], [4.615, 4.441, 2.831], [6.153, 7.105, 2.831], [6.154, 1.776, 4.726], [7.691, 4.439, 4.725], [9.23, 7.103, 4.725], [9.231, 1.774, 4.726], [10.768, 4.438, 4.725], [12.306, 7.103, 4.726], [3.078, 1.775, 4.726], [4.614, 4.44, 4.726], [6.153, 7.104, 4.725], [7.691, 0.886, 5.348], [9.229, 3.55, 5.347], [10.767, 6.213, 5.348], [1.541, 0.886, 5.349], [3.076, 3.551, 5.348], [4.614, 6.216, 5.347], [4.616, 0.886, 5.347], [6.151, 3.553, 5.349], [7.691, 6.215, 5.345], [7.691, 6.213, 7.238], [9.226, 3.547, 7.242], [4.618, 0.883, 7.242], [4.615, 6.217, 7.243], [6.149, 3.553, 7.246], [10.767, 6.21, 7.245], [1.542, 0.886, 7.247], [7.691, 0.885, 7.246], [3.075, 3.548, 7.245], [7.684, 2.664, 7.858], [10.768, 7.984, 7.859], [0.004, -0.001, 7.861], [9.222, 5.323, 7.859], [7.698, 7.984, 7.861], [6.154, 5.334, 7.862], [10.766, 2.662, 7.864], [4.612, 2.658, 7.863], [3.078, 5.324, 7.861], [10.768, 7.983, 9.766], [7.683, 2.669, 9.766], [9.215, 5.31, 9.766], [0.008, -0.001, 9.77], [6.147, 5.34, 9.773], [7.709, 7.983, 9.769], [4.608, 2.662, 9.776], [10.768, 2.665, 9.778], [3.081, 5.317, 9.772], [7.693, 0.887, 10.325], [6.14, 3.563, 10.348], [10.762, 6.197, 10.34], [1.557, 0.884, 10.348], [7.691, 6.213, 10.386], [3.074, 3.548, 10.361], [4.603, 6.22, 10.354], [9.226, 3.536, 10.355], [4.629, 0.888, 10.356], [7.664, 0.909, 12.512], [10.629, 5.817, 12.493], [5.894, 3.841, 12.518], [1.956, 0.915, 12.509], [3.046, 3.522, 12.554], [4.569, 6.494, 12.539], [9.003, 3.415, 12.537], [4.843, 0.793, 12.551], [7.697, 6.199, 12.606], [5.213, 7.424, 15.015], [8.122, 3.375, 15.066], [9.956, 7.589, 14.964], [3.105, 3.476, 15.22], [5.639, 2.322, 15.783], [7.64, 6.118, 15.432], [10.237, 1.912, 16.311], [12.078, 6.203, 16.066], [7.721, 0.815, 17.321], [10.192, 4.566, 17.534], [3.349, 0.718, 17.28], [5.382, 4.826, 17.157], [5.382, 2.098, 18.645], [7.791, 5.986, 18.205], [9.923, 2.059, 19.261], [12.539, 5.832, 18.855], [10.291, 7.446, 20.039], [7.582, 3.495, 19.779], [5.557, 7.324, 19.865], [3.12, 3.218, 20.208], [5.63, 2.282, 21.508], [7.824, 6.068, 21.021], [10.457, 2.162, 22.698], [12.534, 6.201, 21.689]]}}, {"contact_face": "(10-10)", "contact_strains_percent": [-5.0, -5.8], "area_angstrom2": 65.6, "formula": "C64Au24Si69Sn21", "electron_barrier_eV": 1.44, "hole_barrier_eV": 1.47, "interface_energy_J_per_m2": 1.65, "rough_electron_barrier_at_the_opposite_face_eV": 1.31, "k_mesh": [6, 2, 1], "largest_force_eV_per_angstrom": 0.072, "relaxation_settled": true, "thickest_mixed_layer_angstrom": 0.0, "contact_atoms": 45, "contact_atoms_over_3.6_angstrom_from_the_semiconductors": 28, "structure_from_the_learned_potential": {"lattice_angstrom": [[4.615, 2.664, 0.0], [-6.153, 10.658, 0.0], [-0.826, 0.018, 36.993]], "species": ["Sn", "Sn", "Sn", "Au", "Au", "Au", "Au", "Sn", "Sn", "Au", "Au", "Si", "Si", "Si", "Si", "Si", "Si", "Si", "Si", "C", "C", "C", "C", "C", "C", "C", "C", "Si", "Si", "Si", "Si", "Si", "Si", "Si", "Si", "C", "C", "C", "C", "C", "C", "C", "C", "Si", "Si", "Si", "Si", "Si", "Si", "Si", "Si", "C", "C", "C", "C", "C", "C", "C", "C", "Si", "Si", "Si", "Si", "Si", "Si", "Si", "Si", "C", "C", "C", "C", "C", "C", "C", "C", "Si", "Si", "Si", "Si", "Si", "Si", "Si", "Si", "C", "C", "C", "C", "C", "C", "C", "C", "Si", "Si", "Si", "Si", "Si", "Si", "Si", "Si", "C", "C", "C", "C", "C", "C", "C", "C", "Si", "Si", "Si", "Si", "Si", "Si", "Si", "Si", "C", "C", "C", "C", "C", "C", "C", "C", "Si", "Si", "Si", "Si", "Si", "Si", "Si", "Si", "C", "C", "C", "C", "C", "C", "C", "C", "Si", "Si", "Si", "Si", "Si", "Au", "Au", "Sn", "Au", "Au", "Au", "Au", "Sn", "Sn", "Sn", "Sn", "Sn", "Sn", "Au", "Au", "Au", "Au", "Au", "Au", "Sn", "Sn", "Sn", "Sn", "Sn", "Sn", "Au", "Au", "Au", "Au", "Au", "Au", "Sn", "Sn", "Sn"], "cartesian_positions_angstrom": [[-3.578, 10.937, -15.064], [-1.56, 7.757, -15.0], [0.037, 3.608, -14.974], [0.096, 1.718, -12.898], [-1.651, 9.813, -12.936], [-1.579, 4.532, -12.907], [0.055, 7.022, -12.871], [1.839, 4.569, -12.862], [-3.431, 7.006, -12.865], [3.106, 1.925, -12.879], [-4.651, 9.682, -12.827], [0.014, 1.773, -10.44], [-1.542, 4.454, -10.441], [-1.552, 9.773, -10.446], [0.003, 7.097, -10.418], [3.08, 1.789, -10.432], [-4.62, 9.76, -10.409], [1.55, 4.448, -10.3], [-3.081, 7.106, -10.302], [-0.006, 3.552, -9.78], [-4.606, 11.545, -9.785], [-1.533, 6.218, -9.754], [-0.022, 8.876, -9.763], [-1.545, 11.542, -9.777], [1.544, 6.235, -9.745], [3.098, 3.554, -9.749], [-3.077, 8.89, -9.757], [-0.003, 3.551, -7.877], [-4.612, 11.548, -7.886], [-1.54, 11.545, -7.883], [-1.535, 6.217, -7.864], [-0.01, 8.88, -7.868], [1.541, 6.226, -7.861], [3.087, 3.552, -7.866], [-3.077, 8.888, -7.865], [1.54, 2.665, -7.258], [0.003, 5.327, -7.249], [-1.537, 2.666, -7.246], [-6.146, 10.656, -7.254], [1.536, 8.0, -7.246], [-0.002, 10.659, -7.255], [-3.077, 10.662, -7.251], [-1.542, 7.993, -7.243], [-4.616, 7.995, -5.355], [-3.076, 10.662, -5.353], [-3.077, 5.332, -5.349], [-1.539, 7.995, -5.347], [-1.535, 2.666, -5.35], [0.002, 5.329, -5.35], [0.004, -0.0, -5.355], [1.54, 2.664, -5.356], [-1.537, 11.547, -4.721], [1.539, 0.889, -4.722], [-0.0, 8.884, -4.72], [-3.078, 8.883, -4.722], [1.54, 6.218, -4.721], [-1.537, 6.217, -4.72], [3.078, 3.552, -4.724], [0.003, 3.553, -4.721], [-1.538, 11.546, -2.831], [1.538, 0.888, -2.831], [0.0, 8.882, -2.831], [-3.077, 8.882, -2.831], [1.538, 6.217, -2.831], [-1.538, 6.217, -2.831], [3.077, 3.553, -2.831], [0.0, 3.553, -2.831], [-3.077, 12.434, -2.204], [0.0, 1.776, -2.204], [-1.538, 9.77, -2.204], [-4.615, 9.77, -2.204], [0.0, 7.105, -2.204], [-3.077, 7.105, -2.204], [1.538, 4.441, -2.204], [-1.538, 4.441, -2.204], [-3.077, 12.434, -0.317], [0.0, 1.776, -0.317], [-1.538, 9.77, -0.317], [-4.615, 9.77, -0.317], [0.0, 7.105, -0.317], [-3.077, 7.105, -0.317], [1.538, 4.441, -0.317], [-1.538, 4.441, -0.317], [-4.615, 7.993, 0.307], [-3.077, 10.658, 0.307], [-3.077, 5.329, 0.307], [-1.538, 7.993, 0.307], [-1.538, 2.664, 0.307], [0.0, 5.329, 0.307], [0.0, 0.0, 0.307], [1.538, 2.664, 0.307], [-4.615, 7.993, 2.2], [-3.077, 10.658, 2.2], [-3.077, 5.329, 2.2], [-1.538, 7.993, 2.2], [-1.538, 2.664, 2.2], [0.0, 5.329, 2.2], [0.0, 0.0, 2.2], [1.538, 2.664, 2.2], [-3.077, 12.434, 2.831], [0.0, 1.776, 2.831], [-1.538, 9.77, 2.831], [-4.615, 9.77, 2.831], [0.0, 7.105, 2.831], [-3.077, 7.105, 2.831], [1.538, 4.441, 2.831], [-1.538, 4.441, 2.831], [-3.08, 12.439, 4.72], [-0.009, 1.767, 4.729], [-1.534, 9.766, 4.72], [-4.61, 9.775, 4.718], [0.002, 7.106, 4.714], [-3.078, 7.112, 4.72], [1.542, 4.433, 4.718], [-1.54, 4.436, 4.714], [-1.534, 11.544, 5.325], [1.543, 0.891, 5.355], [0.007, 8.88, 5.361], [-3.074, 8.888, 5.368], [1.532, 6.214, 5.335], [-1.541, 6.219, 5.332], [3.063, 3.542, 5.375], [0.004, 3.55, 5.339], [-1.527, 11.57, 7.196], [-1.545, 6.218, 7.21], [1.54, 6.189, 7.222], [-3.058, 8.888, 7.271], [-0.025, 3.535, 7.224], [0.006, 8.863, 7.258], [1.521, 0.88, 7.253], [3.07, 3.542, 7.308], [-1.55, 2.663, 7.794], [0.004, -0.011, 7.815], [-0.012, 5.317, 7.831], [-4.606, 7.994, 7.853], [-1.534, 7.986, 7.85], [-3.062, 10.687, 7.864], [1.548, 7.967, 7.858], [1.499, 2.649, 7.93], [-0.358, 10.682, 9.69], [-2.661, 10.9, 9.685], [-0.285, 5.385, 9.687], [-2.715, 5.009, 9.695], [1.061, 2.434, 9.772], [-0.036, 0.169, 10.018], [-1.412, 2.858, 10.039], [-1.395, 7.805, 10.085], [-3.573, 9.242, 11.202], [0.742, 9.074, 11.36], [0.966, 4.379, 11.446], [-3.672, 12.067, 11.58], [3.516, 3.828, 12.444], [1.372, 6.922, 12.952], [-1.41, 10.362, 12.936], [-2.784, 7.691, 13.867], [-0.377, 4.24, 13.899], [-4.459, 11.558, 14.16], [-0.377, 6.778, 15.13], [-2.532, 10.079, 15.739], [1.439, 3.126, 15.814], [-2.652, 5.419, 15.736], [-4.993, 9.017, 15.164], [-0.84, 1.712, 15.207], [1.696, 5.592, 16.978], [-0.275, 9.117, 16.976], [-2.397, 12.678, 16.942], [-1.239, 5.998, 18.069], [-3.859, 9.151, 17.993], [0.513, 2.392, 18.275], [-1.526, 8.472, 19.351], [-3.279, 11.48, 19.377], [0.779, 4.606, 20.029], [-3.57, 6.598, 19.82], [-5.895, 10.62, 19.531], [-1.801, 3.622, 19.353], [0.761, 7.039, 21.489], [-1.216, 10.733, 21.229], [2.879, 3.308, 21.402]]}, "structure_relaxed_in_r2scan": {"lattice_angstrom": [[4.615, 2.664, 0.0], [-6.153, 10.658, 0.0], [-0.854, 0.117, 36.949]], "species": ["Sn", "Sn", "Sn", "Au", "Au", "Au", "Au", "Sn", "Sn", "Au", "Au", "Si", "Si", "Si", "Si", "Si", "Si", "Si", "Si", "C", "C", "C", "C", "C", "C", "C", "C", "Si", "Si", "Si", "Si", "Si", "Si", "Si", "Si", "C", "C", "C", "C", "C", "C", "C", "C", "Si", "Si", "Si", "Si", "Si", "Si", "Si", "Si", "C", "C", "C", "C", "C", "C", "C", "C", "Si", "Si", "Si", "Si", "Si", "Si", "Si", "Si", "C", "C", "C", "C", "C", "C", "C", "C", "Si", "Si", "Si", "Si", "Si", "Si", "Si", "Si", "C", "C", "C", "C", "C", "C", "C", "C", "Si", "Si", "Si", "Si", "Si", "Si", "Si", "Si", "C", "C", "C", "C", "C", "C", "C", "C", "Si", "Si", "Si", "Si", "Si", "Si", "Si", "Si", "C", "C", "C", "C", "C", "C", "C", "C", "Si", "Si", "Si", "Si", "Si", "Si", "Si", "Si", "C", "C", "C", "C", "C", "C", "C", "C", "Si", "Si", "Si", "Si", "Si", "Au", "Au", "Sn", "Au", "Au", "Au", "Au", "Sn", "Sn", "Sn", "Sn", "Sn", "Sn", "Au", "Au", "Au", "Au", "Au", "Au", "Sn", "Sn", "Sn", "Sn", "Sn", "Sn", "Au", "Au", "Au", "Au", "Au", "Au", "Sn", "Sn", "Sn"], "cartesian_positions_angstrom": [[-3.501, 10.897, -15.033], [-1.614, 7.683, -14.939], [0.085, 3.63, -14.92], [0.15, 1.688, -12.859], [-1.719, 9.812, -12.874], [-1.589, 4.594, -12.888], [0.061, 6.995, -12.844], [1.941, 4.603, -12.881], [-3.552, 7.022, -12.874], [3.1, 1.915, -12.849], [-4.669, 9.709, -12.787], [0.018, 1.775, -10.427], [-1.537, 4.461, -10.441], [-1.555, 9.767, -10.425], [0.002, 7.103, -10.412], [3.078, 1.786, -10.418], [-4.627, 9.759, -10.392], [1.555, 4.457, -10.324], [-3.088, 7.109, -10.32], [0.0, 3.558, -9.79], [-4.607, 11.543, -9.777], [-1.537, 6.223, -9.763], [-0.019, 8.877, -9.757], [-1.55, 11.541, -9.77], [1.546, 6.238, -9.754], [3.095, 3.556, -9.758], [-3.084, 8.888, -9.751], [-0.001, 3.554, -7.884], [-4.611, 11.547, -7.88], [-1.543, 11.544, -7.877], [-1.537, 6.218, -7.869], [-0.012, 8.88, -7.867], [1.542, 6.228, -7.869], [3.087, 3.553, -7.871], [-3.079, 8.886, -7.863], [1.54, 2.668, -7.256], [0.003, 5.33, -7.251], [-1.536, 2.668, -7.249], [-6.148, 10.656, -7.248], [1.535, 8.0, -7.243], [-0.004, 10.658, -7.247], [-3.078, 10.661, -7.242], [-1.544, 7.992, -7.238], [-4.618, 7.994, -5.352], [-3.078, 10.66, -5.35], [-3.078, 5.331, -5.35], [-1.54, 7.993, -5.348], [-1.536, 2.666, -5.354], [0.001, 5.329, -5.354], [0.002, 0.0, -5.354], [1.54, 2.665, -5.357], [-1.539, 11.548, -4.718], [1.538, 0.89, -4.72], [-0.002, 8.883, -4.718], [-3.079, 8.883, -4.719], [1.539, 6.217, -4.721], [-1.538, 6.216, -4.718], [3.078, 3.554, -4.722], [0.002, 3.554, -4.721], [-1.538, 11.546, -2.831], [1.538, 0.888, -2.831], [0.0, 8.882, -2.831], [-3.077, 8.882, -2.831], [1.538, 6.217, -2.831], [-1.538, 6.217, -2.831], [3.077, 3.553, -2.831], [0.0, 3.553, -2.831], [-3.077, 12.434, -2.204], [0.0, 1.776, -2.204], [-1.538, 9.77, -2.204], [-4.615, 9.77, -2.204], [0.0, 7.105, -2.204], [-3.077, 7.105, -2.204], [1.538, 4.441, -2.204], [-1.538, 4.441, -2.204], [-3.077, 12.434, -0.317], [0.0, 1.776, -0.317], [-1.538, 9.77, -0.317], [-4.615, 9.77, -0.317], [0.0, 7.105, -0.317], [-3.077, 7.105, -0.317], [1.538, 4.441, -0.317], [-1.538, 4.441, -0.317], [-4.615, 7.993, 0.307], [-3.077, 10.658, 0.307], [-3.077, 5.329, 0.307], [-1.538, 7.993, 0.307], [-1.538, 2.664, 0.307], [0.0, 5.329, 0.307], [0.0, 0.0, 0.307], [1.538, 2.664, 0.307], [-4.615, 7.993, 2.2], [-3.077, 10.658, 2.2], [-3.077, 5.329, 2.2], [-1.538, 7.993, 2.2], [-1.538, 2.664, 2.2], [0.0, 5.329, 2.2], [0.0, 0.0, 2.2], [1.538, 2.664, 2.2], [-3.077, 12.434, 2.831], [0.0, 1.776, 2.831], [-1.538, 9.77, 2.831], [-4.615, 9.77, 2.831], [0.0, 7.105, 2.831], [-3.077, 7.105, 2.831], [1.538, 4.441, 2.831], [-1.538, 4.441, 2.831], [-3.079, 12.436, 4.719], [-0.008, 1.765, 4.73], [-1.535, 9.762, 4.721], [-4.608, 9.773, 4.72], [0.001, 7.103, 4.716], [-3.078, 7.106, 4.724], [1.54, 4.43, 4.718], [-1.538, 4.432, 4.716], [-1.533, 11.54, 5.319], [1.544, 0.89, 5.351], [0.006, 8.876, 5.36], [-3.075, 8.883, 5.367], [1.533, 6.21, 5.328], [-1.54, 6.212, 5.333], [3.064, 3.54, 5.371], [0.004, 3.545, 5.339], [-1.528, 11.563, 7.187], [-1.539, 6.21, 7.211], [1.543, 6.185, 7.211], [-3.057, 8.88, 7.274], [-0.018, 3.528, 7.228], [0.006, 8.855, 7.26], [1.524, 0.884, 7.247], [3.066, 3.537, 7.304], [-1.548, 2.658, 7.792], [0.008, -0.017, 7.797], [-0.006, 5.309, 7.828], [-4.61, 7.988, 7.853], [-1.531, 7.974, 7.857], [-3.063, 10.686, 7.859], [1.554, 7.959, 7.858], [1.503, 2.644, 7.938], [-0.365, 10.676, 9.678], [-2.678, 10.87, 9.678], [-0.222, 5.402, 9.687], [-2.758, 4.972, 9.697], [1.092, 2.406, 9.786], [-0.022, 0.128, 9.987], [-1.425, 2.819, 9.992], [-1.409, 7.797, 10.106], [-3.65, 9.256, 11.204], [0.748, 9.1, 11.348], [0.95, 4.305, 11.444], [-3.582, 12.078, 11.589], [3.511, 3.87, 12.426], [1.32, 6.939, 12.995], [-1.406, 10.465, 12.977], [-2.759, 7.75, 13.864], [-0.407, 4.261, 13.901], [-4.487, 11.546, 14.151], [-0.429, 6.824, 15.138], [-2.504, 10.109, 15.771], [1.456, 3.146, 15.798], [-2.655, 5.399, 15.75], [-4.936, 8.994, 15.236], [-0.838, 1.754, 15.201], [1.651, 5.592, 16.985], [-0.262, 9.106, 17.018], [-2.36, 12.748, 16.911], [-1.249, 6.017, 18.058], [-3.839, 9.175, 18.024], [0.453, 2.364, 18.235], [-1.512, 8.451, 19.425], [-3.337, 11.611, 19.289], [0.798, 4.619, 19.953], [-3.58, 6.648, 19.735], [-5.854, 10.591, 19.563], [-1.781, 3.635, 19.36], [0.768, 7.095, 21.415], [-1.235, 10.74, 21.155], [2.896, 3.384, 21.388]]}}], "notes_on_the_results": {"notes": ["the search could add or remove atoms at the chemical potentials given, as if from a reservoir, and the interface energy includes what that gained; had the two crystals been their only source, with pure elements left over, the same cells would give 1.82 J/m², or less if those elements reacted in turn"]}, "run_times": ["structure search with the learned potential PET-MAD, 4 runs (128 to 208 atoms): 500 to 1,154 s each on 16 vCPUs (AMD EPYC, Intel Xeon).", "r²SCAN relaxation in our DFT code, 4 runs (128 to 208 atoms): 90 to 378 s each on 16 vCPUs (AMD EPYC, Intel Xeon).", "r²SCAN single point in our DFT code (156 atoms): 581 s on 16 vCPUs (Intel Xeon).", "r²SCAN single point in our DFT code, 3 runs (128 to 208 atoms): 108 to 394 s each on 16 vCPUs (AMD EPYC, Intel Xeon)."]}